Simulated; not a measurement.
{"formula": "SiC", "space_group": "F-43m", "property": "sound speeds, the Debye temperature, and rough estimates of the thermal conductivity", "method": {"name": "Christoffel's equation for sound, starting from the crystal as relaxed in RPBE", "program": "dft", "run_in": "RPBE", "by_quantity": ["Debye temperature, longitudinal speed of sound, transverse speed of sound: RPBE, from the elastic constants"], "in_general": "The elastic constants, from strained cells in the ground state's own method, give the speeds and the Debye temperature. Cahill's model gives the conductivity of a glass, and Slack's formula a rough one for the crystal, with no scattering calculated and the anharmonicity guessed from Poisson's ratio. In our test on 51 measured crystals, with r²SCAN's elastic constants, Slack's was typically off by a factor of 2.6, either way. The ground state's own program gives the stresses. Our own scripts fit the elastic constants to them, and apply the published formulas."}, "values": {"longitudinal_sound_speed_of_a_polycrystal_in_km/s": 12.0, "shear_sound_speed_of_a_polycrystal_in_km/s": 7.65, "Debye_mean_of_the_sound_speeds_in_km/s": 8.34, "highest_sound_speed_in_any_direction_in_km/s": 12.87, "lowest_sound_speed_in_any_direction_in_km/s": 6.37, "acoustic_impedance_of_a_polycrystal_in_MRayl": 37.5, "Debye_temperature_from_the_elastic_constants_in_K": 1128, "least_lattice_thermal_conductivity_at_300_K_by_Cahill's_model_in_W/(m_K)": 1.7, "lattice_thermal_conductivity_at_300_K_by_Slack's_formula_in_W/(m_K)": 345.8}, "structure": {"cell": {"a": 4.402}, "sites": [["Si", "4a", 0, 0, 0], ["C", "4c", 0.25, 0.25, 0.25]], "relaxed_in": "RPBE", "starting_structure": "a measured one from the Crystallography Open Database"}, "notes_on_the_results": {"notes": ["Sound, from the elastic constants by the DFT code's RPBE: in a polycrystal 12.00 km/s lengthwise and 7.65 in shear, from a bulk modulus of 206 GPa, a shear modulus of 183 GPa and a density of 3.12 g/cm³. Its acoustic impedance is 37.5 MRayl.", "The three waves' speeds in km/s are 10.95, 8.65 and 8.65 along a. Over all directions they range from 6.37 to 12.87.", "Debye temperature: 1128 K, from a mean speed of 8.34 km/s, which is over the single crystal's directions and weights the slowest waves most.", "Cahill's model gives 1.70 W/(m K) at 300 K for the conductivity that its lattice would have as a glass, which is roughly the least that it could have.", "Slack's formula gives 350 W/(m K) at 300 K, for 2 atoms in the primitive cell and a Grüneisen parameter of 1.14, which is only guessed from Poisson's ratio, 0.16. No scattering of phonons was calculated."]}, "run_times": {"this_calculation": ["RPBE relaxation in a fixed cell for the elastic constants, 2 runs (2 atoms, 9×9×9 k-mesh, 3 steps): 2 s each on 4 vCPUs (Intel Xeon)."]}}